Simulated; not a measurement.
{"formula": "CaCd2IrO6", "space_group": "P2_1/c", "property": "relaxed structure and formation energy", "method": {"name": "r²SCAN", "program": "dft", "known_error": "On oxides and halides in our tests, it missed measured formation enthalpies by 0.07 eV per atom and volumes by 1% on average. Its competing phases and elements may have used any of our builds. Put on one zero, their energies agreed within 0.13 meV per atom in nine of ten, but about one magnetic run in fifty ended in another state."}, "notes": ["A learned potential took the relaxation's first steps, and DFT finished it. No distortion of lower symmetry was looked for, except any that an order of spins or orbitals brings, so the crystal may be unstable against one.", "The values with spin–orbit coupling rest on a further run, with no atom moved and the spins started along c. All the others leave it out.", "The hull is built from a list of measured and predicted phases of these elements, in the same method. Most of those were relaxed by a learned potential and then loosely by DFT, which in a few left the potential's cell as it was.", "In our tests the cohesive energies of 22 transition metals missed by 0.4 eV per atom on average, and a compound carries its elements' errors in proportion.", "A label such as O1 counts that element's sites, in the structure's order.", "The formation energy is relative to fcc Ca, hcp Cd, fcc Ir and O₂ molecules.", "Our list of phases has no other structure of this formula, so none was compared.", "Its gap is called direct or indirect in the zone of the magnetic cell, which is twice as large as the crystal's primitive cell and folds its bands.", "With spin–orbit coupling a gap in r²SCAN is usually too narrow, so it needn't be nearer the real one than the gap without.", "The magnetic orders were compared without spin–orbit coupling, which is strong on Ir, and can change which is lowest.", "r²SCAN can choose the wrong magnetic order, or give one to a crystal that really has none."], "caution": "Some of these results are doubtful; see the notes after them.", "values": {"formation_energy_eV_per_atom": -1.49, "energy_above_hull_meV_per_atom": 17, "cohesive_energy_eV_per_atom": 4.33, "band_gap_eV": 0.6, "gap_is_direct": false, "least_direct_gap_eV": 0.62, "density_g_per_cm3": 7.3, "volume_Å3_per_atom": 12.59, "magnetic_order": "antiferromagnetic", "kind_of_order_is_decided_in_this_method": true, "net_moment_μB_per_formula_unit": 0.0, "formation_energy_with_spin_orbit_eV_per_atom": -1.497, "band_gap_with_spin_orbit_eV": 0.45, "dimensions_of_bonding": 3, "is_polar": false, "nearest_neighbours_Å": {"Ir–O": 1.9, "Cd–O": 2.24, "Ca–O": 2.25}, "neighbours": {"Ca": "6 O (2 at 2.25, 2 at 2.34 and 2 at 2.35 Å) [CaO₆ octahedron, angles 82 to 98°]", "Cd": "8 O (4 at 2.24 to 2.27 and 4 at 2.64 to 3.00 Å) [1 more O at 3.45 Å]", "Ir": "6 O (2 at 1.90, 2 at 1.93 and 2 at 1.96 Å) [IrO₆ octahedron]", "O1": "1 Ir at 1.96 Å, 2 Cd at 2.27 Å and 1 Ca at 2.34 Å", "O2": "1 Ir at 1.90 Å, 1 Ca at 2.25 Å and 3 Cd (1 at 2.27, 1 at 2.72 and 1 at 2.82 Å)", "O3": "1 Ir at 1.93 Å, 3 Cd (1 at 2.24, 1 at 2.64 and 1 at 3.00 Å) and 1 Ca at 2.35 Å"}, "shortest_distances_of_other_pairs_Å": {"Ca–Cd": 3.23, "Cd–Ir": 3.3, "Cd–Cd": 3.93, "Ca–Ir": 3.96}, "lowest_mixture_of_other_formulas": [{"formula": "Cd2Ir2O7", "space_group": "Fd-3m", "share_of_atoms": 0.367, "formation_energy_eV_per_atom": -1.045, "structure_is_from": "OQMD"}, {"formula": "Ca3IrO6", "space_group": "R-3", "share_of_atoms": 0.333, "formation_energy_eV_per_atom": -2.364, "structure_is_from": "OQMD"}, {"formula": "CdO", "space_group": "Fm-3m", "share_of_atoms": 0.267, "formation_energy_eV_per_atom": -1.257, "structure_is_from": "the Materials Project"}, {"formula": "O2", "space_group": "C2/m", "share_of_atoms": 0.033, "formation_energy_eV_per_atom": -0.028, "structure_is_from": "the Materials Project"}], "energy_above_that_mixture_meV_per_atom": 17}, "structure": {"cell": {"a": 5.536, "b": 5.671, "c": 9.713, "beta": 124.35}, "sites": [["Ca", "2a", 0, 0, 0], ["Cd", "4e", 0.2481, 0.0452, 0.743], ["Ir", "2d", 0.5, 0, 0.5], ["O", "4e", 0.1606, 0.075, 0.2759], ["O", "4e", 0.2591, 0.6672, 0.0488], ["O", "4e", 0.4202, 0.2182, 0.0784]], "relaxed_in": "r²SCAN", "before_relaxation": {"source": "a calculated one from the Alexandria database", "space_group": "P2_1/c", "cell": {"a": 5.648, "b": 5.711, "c": 9.884, "beta": 124.56}, "sites": [["Ca", "2a", 0, 0, 0], ["Cd", "4e", 0.2389, 0.0394, 0.7412], ["Ir", "2d", 0.5, 0, 0.5], ["O", "4e", 0.1688, 0.0732, 0.2748], ["O", "4e", 0.2501, 0.6617, 0.0451], ["O", "4e", 0.42, 0.2119, 0.0718]]}}, "notes_on_the_results": {"notes": ["Through its 6 O, Ca shares faces with 2 Cd, edges with 4 Cd, and corners with 2 Cd and 6 Ir. Through its 8 O, Cd shares faces with 1 Ca and 1 Ir, edges with 2 Ca, 4 Cd and 2 Ir, and corners with 1 Ca, 6 Cd and 1 Ir. Through its 6 O, Ir shares faces with 2 Cd, edges with 4 Cd, and corners with 6 Ca and 2 Cd.", "Its band edges weren't searched for again with spin–orbit coupling, so its gap with that may be too wide.", "Without a U, the gap in r²SCAN of a compound with moments on an open d shell can be several times too narrow."]}, "run_times": {"relaxation_and_ground_state": ["The learned potential PET-MAD, first guess at the structure, which DFT may not use (20 atoms): 11 s on 4 vCPUs (AMD EPYC).", "r²SCAN single point, 2 runs (20 atoms): 20 s (96 k-points, light settings) and 25 s (36 k-points, spin-polarised) on 4 vCPUs (Intel Xeon).", "r²SCAN single point, 13 runs (spin-polarised): from 12 s (20 atoms, 96 k-points, light settings) to 71 s (20 atoms, 350 k-points) on 16 vCPUs (Intel Xeon), summing to 7.6 min.", "r²SCAN relaxation, 2 runs (spin-polarised): 19 s (20 atoms, 72 k-points, 6 steps) and 45 s (40 atoms, 45 k-points, 5 steps) on 16 vCPUs (Intel Xeon).", "r²SCAN single point with band energies, 3 runs (40 atoms, spin-polarised): from 72 s (80 k-points, bands at 37 k-points) to 3.2 min (80 k-points, bands at 108 k-points) on 16 vCPUs (Intel Xeon), summing to 5.8 min.", "r²SCAN+SOC single point with band energies (40 atoms, 32 k-points, bands at 11 k-points): 88 s on 16 vCPUs (Intel Xeon).", "Together these used 4.3 vCPU-hours."]}}